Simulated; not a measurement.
{"step": "cyclo[C(CH2CH3)(SiCl2)CHCHCHCH]* → cyclo[C(CH2CH3)(SiCl)CHCHCHCH]* + Cl*", "face": "δ-Ni₂Si(100)", "about": "Part of a network of reactions for the thermal atomic layer deposition of Ni2Si on itself. The slab was cut from the crystal at rev-vdW-DF2's lattice (a = 5.016, b = 3.715, c = 7.040 Å), and is 6.9 Å thick, with its lowest 44% of atoms held and Ni outermost. In rev-vdW-DF2 it had the lowest surface energy, by only 1 to 3%, of 57 endings of 9 low-index faces that aren't polar, each in its smallest cell, at chemical potentials midway between those of the film's equilibria with its two neighbouring solids. In rev-vdW-DF2's tests of this slab with Cl, CO and an adatom, a finer k-mesh than the energies' moved an energy of adsorption by up to 0.007 eV (0.5%), a wider cell (where the site was the same) by 0.009 eV (0.7%), and more held layers by 0.07 eV (5.0%), where the percentages are of those energies' mean size. The film is taken to be this form of the crystal, though it may grow in another, or be amorphous.", "method": "Plane-wave PAW DFT in our DFT code. rev-vdW-DF2 made the structures and vibrations, from starts that learned potentials proposed, and r²SCAN+rVV10, optB88-vdW and RPBE are single points on those structures. optB88-vdW is close kin to rev-vdW-DF2, so their agreement shows little, and RPBE has no dispersion, so it binds large fragments too weakly. A star marks what is adsorbed. Each fragment is alone in its cell on a clean face, where a film that grows is crowded and rough. Energies are electronic, with no zero-point energy unless they say so. The slab is Ni72Si36, with its lowest 48 atoms held, in a cell of 1.57 nm² by 25 Å, with a dipole correction. Its k-mesh is 2×2 shifted for structures and 2×2 shifted for energies, which are extrapolated from a Gaussian smearing of 0.2 eV. Each energy had a search for lower electronic states. rev-vdW-DF2's also tested for a magnet, and the other methods have spin only where it found one. Wavenumbers are with the slab held still, so by the reduced mass the stretch of a bond to one of its atoms is too low, by up to about half where that atom is much the lighter. Reactants and products are each at their lowest found, and apart, from runs that aren't among those timed here. Atoms count as bonded within 1.22 times the sum of their covalent radii plus 0.1 Å, and hollows of different stacking aren't told apart.", "search": "The learned potential PET-MAD began 18 scans and 40 guesses with the bonds half made, and refined the lowest, which it also tried at 24 other places. Another learned potential climbed from 32 copies of the lowest tops. DFT tried 3 of the lowest paths, and a lower one may exist. Moves between sites and conformers are taken to be faster than the step. One calculator jumped between all these structures, which is the likely cause of any warning on its trajectory's energy.", "known_errors": ["Against 15 barriers of small molecules on Ru, Rh, Ir and NiAl, derived from measurements (three are those of functionals that match molecular beams, one of them RPBE), the mean absolute error was 0.41 eV (46% of the mean size) in rev-vdW-DF2, 0.50 (55%) in r²SCAN+rVV10, 0.35 (39%) in optB88-vdW and 0.16 (18%) in RPBE. On average rev-vdW-DF2 put the 7 from the gas 0.56 eV (77%) too low, the 5 splittings on the surface 0.29 eV (31%) too low and the 3 recombinations 0.28 eV (22%) too high. In rev-vdW-DF2, 29 differences between them of over 0.2 eV (0.87 on average) were 58% off, and 86% had the right sign. So rev-vdW-DF2 missed our pass mark (0.2 eV and 25%, with differences under 50% off and 85% right in sign). RPBE met it. Trends between faces are barely tested. No measured case had a halogen, a precursor or a large ligand, or was on Mo or a silicide.", "A random 162 steps were searched again on PET-MAD alone, about three times as hard and from another seed. In rev-vdW-DF2 its top was over 0.1 eV lower (about 14% of a typical barrier) in 24, and that much higher in 11. Only 10 of the lower ones were converged saddles that lead to the products, and those were at most 0.5 eV lower.", "As a test of the program alone, VASP made r²SCAN+rVV10 single points on the same structures for 1099 steps of smaller fragments without spin. Its barriers differed from our DFT code's by a mean 0.004 eV (0.6% of their mean size), and by at most 0.03."], "outcome": "The top is a saddle that was converged on DFT's forces, with a negative curvature along its mode. DFT relaxations from its two sides gave the structures before and after it. Those could stop at 0.05 eV/Å, so either may be a shelf and no true minimum.", "top_above_the_reactants_eV": {"rev-vdW-DF2": 0.28, "r²SCAN+rVV10": 0.33, "optB88-vdW": 0.27, "RPBE": 0.29, "range": "0.06 eV, 21% of their mean size (0.06 eV without RPBE)"}, "reaction_energy_eV": {"rev-vdW-DF2": -0.02, "r²SCAN+rVV10": -0.04, "optB88-vdW": 0.04, "RPBE": 0.0, "range": "0.08 eV, of values near zero (0.08 eV without RPBE)", "signs": "differ"}, "rates": {"about": "By transition-state theory, at kT/h over the highest in free energy of the top and the two sides, with no tunnelling, diffusion or count of equivalent paths. Where two fragments meet, a constant is per site, and is to be multiplied by both coverages. The adsorbate's atoms vibrate harmonically on a rigid slab, with imaginary modes and those under 50 cm⁻¹ raised to that, which understates the entropy of what is loosely bound.", "°C": [200, 300, 400], "forward": {"rev-vdW-DF2_zero_point_change_to_the_top_eV": -0.02, "rev-vdW-DF2_prefactor_over_the_top_at_300_°C_per_s": "4.1e+12", "log10_rate_constant_per_s": {"rev-vdW-DF2": [9.8, 10.3, 10.7], "r²SCAN+rVV10": [9.2, 9.8, 10.3], "optB88-vdW": [9.8, 10.3, 10.7], "RPBE": [9.6, 10.2, 10.6], "range": [0.6, 0.5, 0.4], "range_without_RPBE": [0.6, 0.5, 0.4]}}, "backward": {"rev-vdW-DF2_zero_point_change_to_the_top_eV": 0.0, "rev-vdW-DF2_prefactor_over_the_top_at_300_°C_per_s": "2.6e+12", "log10_rate_constant_per_s": {"rev-vdW-DF2": [9.2, 9.8, 10.1], "r²SCAN+rVV10": [8.5, 9.1, 9.6], "optB88-vdW": [9.8, 10.3, 10.6], "RPBE": [9.2, 9.8, 10.2], "range": [1.3, 1.2, 1.0], "range_without_RPBE": [1.3, 1.2, 1.0]}}}, "in_rev-vdW-DF2": {"apart": {"cyclo[C(CH2CH3)(SiCl2)CHCHCHCH]*": "Si to 2 Ni and 1 Si; Cl to 1 Ni; C to 1 Ni (×4)", "cyclo[C(CH2CH3)(SiCl)CHCHCHCH]*": "Si to 2 Ni and 1 Si; C to 1 Ni (×4)", "Cl*": "Cl to 2 Ni"}, "along_the_path": {"before": {"eV_against_the_top_on_the_structures_mesh": -0.28, "parting_Si9–Cl11_Å": 2.23, "bonded": "Si to 2 Ni and 1 Si; Cl to 1 Ni; C to 1 Ni (×4)"}, "top": {"eV_against_the_top_on_the_structures_mesh": 0.0, "parting_Si9–Cl11_Å": 3.01, "bonded": "Si to 2 Ni and 1 Si; Cl to 1 Ni; C to 1 Ni (×4)"}, "after": {"eV_against_the_top_on_the_structures_mesh": -0.08, "parting_Si9–Cl11_Å": 3.47, "bonded": "Si to 2 Ni and 1 Si; Cl to 1 Ni and 1 Si; C to 1 Ni (×4)"}}, "at_the_top": {"bonds_to_the_slab_Å": {"Si9–Ni(s)": [2.21, 2.26], "Si9–Si(s)": [2.85], "Cl11–Ni(s)": [2.22], "C12–Ni(s)": [2.13], "C14–Ni(s)": [2.11], "C16–Ni(s)": [2.05], "C18–Ni(s)": [2.13]}, "own_bonds_Å": {"C1–C5": 1.53, "C5–C8": 1.57, "C8–Si9": 1.94, "Si9–Cl10": 2.09, "C8–C12": 1.52, "C12–C14": 1.41, "C14–C16": 1.48, "C8–C18": 1.53, "C16–C18": 1.41}, "bader_charge_e": -0.27, "bader_charges_e": {"C1": 0.03, "C5": 0.05, "C8": -0.59, "Si9": 1.67, "Cl10": -0.73, "Cl11": -0.52, "C12": -0.11, "C14": -0.11, "C16": -0.12, "C18": -0.11}, "work_function_eV": {"clean": 4.96, "with_it": 4.69}, "d_band_centre_of_the_bonded_atoms_when_clean_eV": -1.49, "largest_move_of_a_slab_atom_Å": 0.51, "wavenumbers_cm-1": "73i 59 68 71 86 121 130 137 148 185 202 249 250 261 318 348 375 390 437 512 572 579 737 744 771 778 785 861 880 883 916 964 971 1009 1039 1050 1078 1127 1222 1280 1296 1314 1342 1361 1395 1423 1446 1453 2941 2952 2981 3014 3024 3074 3087 3097 3109", "structure_Å": "C1 0.00 0.00 4.75; H2 -0.94 -0.56 4.68; H3 0.31 0.01 5.81; H4 -0.20 1.04 4.46; C5 1.11 -0.63 3.91; H6 1.29 -1.66 4.25; H7 2.05 -0.09 4.09; C8 0.87 -0.67 2.36; Si9 2.38 -1.52 1.50; Cl10 3.89 -1.83 2.90; Cl11 1.26 -4.28 1.94; C12 0.63 0.74 1.86; H13 1.34 1.54 2.09; C14 -0.76 0.95 1.74; H15 -1.27 1.92 1.81; C16 -1.46 -0.34 1.92; H17 -2.51 -0.43 2.17; C18 -0.48 -1.34 2.10; H19 -0.68 -2.34 2.48; Si(s) 0.92 -1.15 -0.93; Ni(s) 3.15 -1.09 -0.54; Ni(s) 1.87 -3.21 0.09; Ni(s) 0.08 0.91 -0.19; Ni(s) -1.23 -1.28 0.11"}}, "notes": ["Whatever has over nine atoms other than H is in a wider cell than the rest. Each energy is taken against its own cell's clean slab."], "run_times": ["a search for a fragment's poses with the learned potential PET-MAD (127 atoms): 1,146 s on 16 vCPUs (Intel Xeon).", "a search for a step's saddles with the learned potential PET-MAD (127 atoms): 1,282 s on 16 vCPUs (Intel Xeon).", "rev-vdW-DF2 search for a saddle and its ends in our DFT code, with the learned potential PET-MAD choosing the steps (127 atoms): 1,160 s on 16 vCPUs (AMD EPYC).", "rev-vdW-DF2 relaxation of a slab in our DFT code (108 atoms): 70 s on 16 vCPUs (AMD EPYC).", "rev-vdW-DF2 single point on a slab in our DFT code, with a search for lower electronic states, 3 runs (108 to 127 atoms): 65 to 739 s each on 16 vCPUs (AMD EPYC, Intel Xeon).", "r²SCAN+rVV10 single point on a slab in our DFT code, with a search for lower electronic states, 2 runs (108 to 127 atoms): 266 to 272 s each on 16 vCPUs (AMD EPYC).", "optB88-vdW single point on a slab in our DFT code, with a search for lower electronic states, 2 runs (108 to 127 atoms): 76 to 100 s each on 16 vCPUs (AMD EPYC, Intel Xeon).", "RPBE single point on a slab in our DFT code, with a search for lower electronic states, 2 runs (108 to 127 atoms): 70 to 172 s each on 16 vCPUs (AMD EPYC, Intel Xeon).", "searches for saddles and their ends with a learned potential, and not DFT (127 atoms): 25 s on one shared H100.", "rev-vdW-DF2 force constants of an adsorbate by finite differences in our DFT code, 4 runs (127 atoms): 834 to 4,076 s each on 16 vCPUs (AMD EPYC, Intel Xeon)."]}